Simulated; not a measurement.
{"property": "capture of carriers at a defect's level", "host": "Hf₀.₅Zr₀.₅O₂ in hafnia's polar orthorhombic form, with Hf and Zr in alternate (001) planes", "formula": "HfZrO4", "space_group": "Pc", "defect": "F on a site of O next to an interstitial H", "symbol": "F_O–H_i", "level": "(0/-1)", "lies_on": "site 1 of O's 4 kinds (1 Hf and 2 Zr at a mean 2.11 Å in the crystal)", "series": ["Capture at the levels of F_O–H_i in Hf₀.₅Zr₀.₅O₂ in hafnia's polar orthorhombic form, with Hf and Zr in alternate (001) planes", "Capture at the (0/-1) level of F_O in Hf₀.₅Zr₀.₅O₂ in hafnia's polar orthorhombic form, with Hf and Zr in alternate (001) planes, alone and with a neighbouring defect", "Capture at the (0/-1) level of H_i in Hf₀.₅Zr₀.₅O₂ in hafnia's polar orthorhombic form, with Hf and Zr in alternate (001) planes, alone and with a neighbouring defect"], "method": "Every value is calculated by DFT, and not measured, in our plane-wave PAW DFT code. Each is under its method's name: the screened hybrid HSE06; DD-r²SCAN, which is r²SCAN with a share of 1/ε∞ = 0.205 of unscreened exact exchange; the middle-range hybrid HISS; or plain r²SCAN, whose gap is too narrow. The cell has 144 sites, on r²SCAN's lattice, with one mean-value k-point and smooth cutoffs centred on 510 eV (HSE06 and HISS) and 570 eV (DD-r²SCAN and r²SCAN). Each charge's start came from a search of many sites, shapes and spins in r²SCAN and HSE06, on an earlier build. HSE06 relaxed those starts. To find two states that a downhill path joins, one charge's structure is then given the other charge and relaxed. Each method relaxed both states at those spins, and followed each along the line through the minima, with closed shells kept unpolarised. Lower electronic states were searched for at both minima's structures, and not at the other points. The points take a looser SCF tolerance than the default, which moved a test's energy by under 0.2 meV. Where the carrier leaves its orbital on the defect, the difference of the two curves is extended as a straight line. Levels have Kumagai and Oba's correction (Phys. Rev. B 89, 195205), and count from that method's own band edges. The ions beyond the cell are added, as a second vibration that a point charge displaces, to the relaxation energies, Huang–Rhys factors, light, barriers and cross-sections. Cross-sections follow Alkauskas, Yan and Van de Walle (Phys. Rev. B 90, 075202), on each method's anharmonic curves. All take HSE06's electron–phonon coupling with the bands within 26 meV of the edge, uncorrected for the cell's charge, and a point charge's Sommerfeld factor at HSE06's harmonic mean mass. That analysis is by our own code. There is no spin–orbit coupling, dispersion term, vibrational entropy or narrowing of the gap by vibrations.", "lab_check": {"result": "This kind missed most of the marks that were set before it was compared with measurements. Only its levels passed. The figures are HSE06's, mostly for Si, Ge and GaN, and no gate oxide or silicon nitride was checked.", "levels": "Passed in HSE06 and DD-r²SCAN, and missed in the other two. 55 of 57 were found, and missed by 0.13 eV on average (10% of the gap), and by up to 0.67. DD-r²SCAN's missed by 0.13, HISS's by 0.18 and r²SCAN's by 0.28. Differences within a host missed by 0.14 eV, which is 90% of their mean size, though those over 0.2 eV had the right sign in 93% of pairs. The only three in oxides (Ga₂O₃ and ZnO) were all about 0.4 eV too shallow (34 to 71% of their depth). HSE06's gaps of GaN and AlN are 8% too narrow, and the other hybrids' 5 to 16% too wide. Oxides' gaps may be further off.", "relaxation_energies": "Missed. 20 were too large by 0.17 eV on average (53% of the measured mean), as an offset and not a factor, and the other hybrids' were larger still. In GaN about 0.07 eV of that comes from how the measured ones are defined. Changes within a host were good to 28%, and those over 0.1 eV had the right sign in 96% of pairs. Ten phonon energies were 37% too low, largely as they leave out the ions beyond the cell.", "light": "Missed. All 16 energies were too low, by 0.45 eV on average (17%; DD-r²SCAN's missed by 12% and HISS's by 11%) and by up to 1.3 in ZnO, though changes over 0.2 eV within a host all had the right sign. Ten widths in GaN were within 11% on average, but their order was unreliable.", "cross_sections": "Missed badly. 30 of 44 got a value. The 16 that release under three times their relaxation energy were off by a median factor of 10, and by up to 10⁵. The other 14 were off by a median factor of about 6,000, and by up to 10¹⁰ or more, nearly all too low, as were all 7 at attractive centres.", "barriers": "Missed. The cross-sections' own had a value for only 11, which missed by 0.02 eV on average, or as much as their size. Of the 16 classical barriers on the curves, 8 were under 0.1 eV, and the rest were 0.12 to 2.3 eV. So a high barrier or a small cross-section here doesn't show that the real capture is slow."}, "known_error": "A random sample, of 69 levels of 25 defects, was repeated in HSE06 in a cell about twice as large, at one k-point. In gaps over 2 eV the levels moved by 0.3% of the gap on average, the relaxation energies by 1.5% of their mean and the barriers by 5% of theirs. In narrower gaps those were 1.3%, 7% and 27%, the last mostly in a few cases. Cross-sections typically moved under twofold, but at worst by over 10⁵ (in Ge). By the later, fuller set of those repeats, about one in nine distances between the minima, and one in seven Huang–Rhys factors, moved by 10% or more. Searching 26 crossings in all coordinates changed their barriers by about 20% of their mean, and lowered 5 by over 0.1 eV. In a small cell, VASP's HSE06 repeated 172 sums of the two relaxation energies to 0.3% of their mean in the wider gaps, and to 0.5% in the narrower. In one more it ended in another electronic state, and was 55% higher. A barrier that rests on an extended curve is rough. Searching 61 defects again, with three times the random moves, found a lower state at 7 of their 183 stable charges (4%).", "definitions": "Q is the mass-weighted distance along the straight line from the higher charge's minimum (x = 0) to the lower's (x = 1). A charge's relaxation energy is its energy at the other's structure above its own minimum. Its phonon energy is from the cell's curvature along Q about that minimum, and its Huang–Rhys factor counts the phonons in its relaxation. A barrier on the curves is the least classical energy at which the two states meet, with the carrier at its band's edge. Tunnelling or a crossing off the line can make a real activation energy far lower, and a repulsive centre's field adds to it. Marcus's is (released − λ)²/4λ, for the mean relaxation energy λ, where the two are within twofold. A capture is inverted if it releases more than the final charge's relaxation energy. Light's energies are vertical ones, between the level and that band's edge. They're given where they lie in the gap and both charges keep the carrier on the defect, and don't show that it glows. A width is at half height, for a Gaussian. It takes one vibration along the line for all those in the cell, and so is narrower than they would give wherever soft and stiff ones both take part. A cross-section is for direct capture by many phonons alone, into one final structure, and is the coefficient over √(3kT/m), with the density-of-states mass. It leaves out capture through excited or hydrogen-like states, other vibrations, Auger capture and light, so a real one can be far larger. The carrier is taken to be in its band, though many oxides trap holes by themselves. A host's atom between the sites, with an empty site beside it, has sometimes just swung aside by about 1 Å, with its bonds whole. A small v is a vacancy.", "notes_with_values_in_HSE06_unless_they_name_another_method": ["In this host HSE06 traps a hole with no defect, about 0.35 eV from its band's edge. So a defect binds one only by as much as its level is deeper than that.", "Some of these results are doubtful; see the notes after them."], "band_gap_eV": {"HSE06": 5.62, "DD-r²SCAN": 6.33, "HISS": 6.49, "r²SCAN": 4.47}, "level_above_valence_band_eV": {"HSE06": 5.19, "DD-r²SCAN": 5.54, "HISS": 5.8, "r²SCAN": 4.33}, "distance_between_the_minima_u½Å": {"HSE06": 3.16, "DD-r²SCAN": 2.89, "HISS": 2.88, "r²SCAN": 3.73}, "longest_move_of_an_atom_Å": {"HSE06": 0.28, "DD-r²SCAN": 0.23, "HISS": 0.25, "r²SCAN": 0.27}, "part_of_each_relaxation_energy_from_ions_beyond_the_cell_eV": 0.29, "states": [{"charge": 0, "net_spin_μB": 0, "structure_in_HSE06": "One H lies between the sites, with 1 Hf at 1.97 Å, 1 F at 2.05 Å, 1 Zr at 2.05 Å and 3 O at 2.18 to 2.37 Å. One F lies 0.59 Å from a 3-fold site of O, with 1 H at 2.05 Å, 2 Hf at 2.14 to 2.75 Å, 2 Zr at 2.15 to 2.54 Å and 6 O at 2.48 to 2.69 Å. Those two atoms are 2.05 Å apart.", "relaxation_energy_eV": {"HSE06": 0.9, "DD-r²SCAN": 0.93, "HISS": 0.98, "r²SCAN": 0.96}, "phonon_energy_meV": {"HSE06": 25, "DD-r²SCAN": 27, "HISS": 29, "r²SCAN": 21}, "Huang_Rhys_factor": {"HSE06": 28.0, "DD-r²SCAN": 27.0, "HISS": 28.0, "r²SCAN": 36.0}}, {"charge": -1, "net_spin_μB": 1, "structure_in_HSE06": "One H lies between the sites, with 1 Hf at 2.05 Å, 1 F at 2.10 Å, 2 Zr at 2.10 to 2.22 Å and 3 O at 2.27 to 2.31 Å. One F lies 0.76 Å from a 3-fold site of O, with 2 Hf at 2.09 to 2.63 Å, 1 H at 2.10 Å, 2 Zr at 2.16 to 2.65 Å and 5 O at 2.39 to 2.68 Å. Those two atoms are 2.10 Å apart.", "relaxation_is_a_rough_one_from_an_extended_curve_in": "HSE06, DD-r²SCAN, HISS and r²SCAN", "relaxation_energy_eV": {"HSE06": 0.87, "DD-r²SCAN": 0.9, "HISS": 0.99, "r²SCAN": 0.73}, "phonon_energy_meV": {"HSE06": 25, "DD-r²SCAN": 27, "HISS": 28, "r²SCAN": 21}, "Huang_Rhys_factor": {"HSE06": 27.0, "DD-r²SCAN": 26.0, "HISS": 29.0, "r²SCAN": 25.0}}], "electron_capture": {"reaction": "F_O–H_i(0) + e⁻ → F_O–H_i(-1)", "centre": "neutral", "energy_released_eV": {"HSE06": 0.42, "DD-r²SCAN": 0.79, "HISS": 0.69, "r²SCAN": 0.13}, "barrier_rests_on_an_extended_curve_in": "HSE06, DD-r²SCAN, HISS and r²SCAN", "barrier_on_the_curves_eV": {"HSE06": 0.06, "DD-r²SCAN": 0.0, "HISS": 0.02}, "Marcus's_barrier_eV": {"HSE06": 0.06, "DD-r²SCAN": 0.0, "HISS": 0.02, "r²SCAN": 0.15}, "absorbed_light_that_frees_the_carrier_eV": {"HSE06": 1.32, "DD-r²SCAN": 1.71, "HISS": 1.67, "r²SCAN": 1.09}, "direct_multiphonon_cross_section_at_300_K_cm²": {"HSE06": 1.7e-15, "DD-r²SCAN": 1.3e-14, "HISS": 5.4e-15, "r²SCAN": 1.3e-16}, "its_range_among_the_hybrids_in_decades": 0.9, "in_HSE06": {"coupling_eV_per_u½Å": 0.024, "coupling_taken_at": "F_O–H_i(-1)", "Sommerfeld_factor_at_300_K": 1.0, "coefficient_at_300_K_cm³_per_s": 1.4e-08, "cross_section_cm²": {"150 K": 1.2e-15, "450 K": 1.9e-15}, "its_activation_energy_near_300_K_eV": 0.01}}, "hole_capture": {"reaction": "F_O–H_i(-1) + h⁺ → F_O–H_i(0)", "centre": "attractive", "energy_released_eV": {"HSE06": 5.19, "DD-r²SCAN": 5.54, "HISS": 5.8, "r²SCAN": 4.33}, "barrier_on_the_curves_eV": {"HSE06": "over 2.5", "DD-r²SCAN": "over 2.5", "HISS": "over 2.5", "r²SCAN": "over 2.5"}, "Marcus's_barrier_eV": {"HSE06": "over 2.5", "DD-r²SCAN": "over 2.5", "HISS": "over 2.5", "r²SCAN": "over 2.5"}, "emitted_light_eV": {"HSE06": 4.3, "DD-r²SCAN": 4.62, "HISS": 4.82, "r²SCAN": 3.37}, "its_width_at_0_K_eV": {"HSE06": 0.45, "DD-r²SCAN": 0.46, "HISS": 0.47, "r²SCAN": 0.46}, "doubts_on_the_cross_section": "In HSE06 the capture releases over three times its relaxation energy, where one vibration gives far too little, and other routes usually take over. The coupling along the line is very weak, as it is where symmetry forbids it, so other vibrations, or a band just past the edge, may carry the capture. An attractive centre often captures much faster through its hydrogen-like states.", "direct_multiphonon_cross_section_at_300_K_cm²": {"HSE06": "under 1e-24", "DD-r²SCAN": "under 1e-24", "HISS": "under 1e-24", "r²SCAN": "under 1e-24"}, "in_HSE06": {"coupling_eV_per_u½Å": 0.0004, "coupling_taken_at": "F_O–H_i(-1)", "Sommerfeld_factor_at_300_K": 9.0}}, "agreement_between_methods": {"the_level_lies": {"in the gap's upper half": "HSE06, DD-r²SCAN, HISS and r²SCAN"}, "the_lower_barrier_on_the_curves_is": {"the electron's": "HSE06, DD-r²SCAN, HISS and r²SCAN"}, "the_electron's_capture_is": {"not inverted": "HSE06, DD-r²SCAN, HISS and r²SCAN"}, "the_hole's_capture_is": {"inverted": "HSE06, DD-r²SCAN, HISS and r²SCAN"}, "range_of_λ_among_the_hybrids_as_percent_of_its_mean": 11}, "atoms_in_HSE06": {"orbital_that_takes_the_carrier": "By Löwdin's projections at x = 0.5 and one k-point, which can make like atoms differ, it has 68% on Zr2 (mostly d), and 5% on the half of the atoms that is furthest from the defect.", "bonds_and_near_distances_that_change_most_Å_from_0_to_-1": ["Zr2–H1 2.682 → 2.225", "O7–Zr2 2.342 → 2.556", "O9–Zr2 2.099 → 2.263", "O10–Zr2 2.128 → 2.264", "Hf3–F1 2.750 → 2.629", "Zr1–F1 2.540 → 2.647"], "columns": "atom | place at x = 0, in Å from the defect's middle | move to x = 1, in Å | moments at x = 0 and 1, in μB | Bader charges likewise", "nearest_atoms": ["F1 | 0.16 0.57 -0.84 | 0.00 0.06 -0.17 | 0.00 0.02 | -0.83 -0.83", "H1 | -0.16 -0.57 0.84 | 0.00 0.28 0.01 | 0.00 0.01 | -0.54 -0.57", "Hf1 | -0.39 -0.80 2.79 | 0.00 0.01 0.04 | 0.00 0.00 | 2.72 2.73", "Zr1 | 1.84 -0.81 0.47 | 0.01 0.05 0.01 | 0.00 0.04 | 2.67 2.66", "Hf2 | -0.46 -0.84 -2.33 | 0.00 0.00 -0.02 | 0.00 0.00 | 2.79 2.79", "Zr2 | -0.82 2.00 0.42 | 0.01 -0.18 0.09 | 0.00 0.65 | 2.75 2.28", "O1 | 0.72 -2.37 1.69 | -0.04 0.09 -0.03 | 0.00 0.00 | -1.38 -1.39", "O2 | 1.41 0.19 2.28 | 0.05 -0.04 0.11 | 0.00 0.01 | -1.37 -1.38", "O3 | -1.32 0.96 2.22 | 0.00 0.02 0.16 | 0.00 0.00 | -1.37 -1.37", "O4 | -2.03 -1.81 1.61 | 0.01 0.02 -0.01 | 0.00 0.00 | -1.38 -1.39", "O5 | 1.30 0.23 -3.02 | 0.01 0.00 -0.05 | 0.00 0.00 | -1.37 -1.36", "O6 | 0.80 -2.01 -0.94 | 0.01 0.04 0.01 | 0.00 0.00 | -1.40 -1.40", "O7 | 0.84 2.97 -0.91 | 0.07 0.06 -0.03 | 0.00 0.01 | -1.38 -1.36", "O8 | 2.66 0.88 -0.34 | 0.00 0.02 0.00 | 0.00 0.01 | -1.37 -1.37", "Hf3 | 2.17 1.89 -2.17 | -0.02 0.00 0.00 | 0.00 0.01 | 2.79 2.79", "O9 | -1.81 3.28 -0.91 | -0.01 -0.04 -0.01 | 0.00 0.01 | -1.38 -1.40", "O10 | -2.02 3.30 1.62 | 0.01 0.05 0.07 | 0.00 0.03 | -1.38 -1.40"]}, "curves_in_HSE06": {"columns": "x | Q in u½Å | the cell's energy in eV above its own minimum, of F_O–H_i(0) | of F_O–H_i(-1). Brackets mark a point that the curve leaves out, as one charge's electrons are changing their state there or before it, and a dash one that wasn't obtained.", "points": ["-1.56 | -4.92 | 2.626 | (2.993)", "-1.19 | -3.77 | 1.427 | (1.819)", "-0.83 | -2.63 | 0.634 | (1.047)", "-0.46 | -1.45 | 0.175 | (0.607)", "0.00 | 0.00 | 0.000 | (0.421)", "0.25 | 0.79 | 0.043 | (0.316)", "0.50 | 1.58 | 0.162 | 0.155", "0.75 | 2.37 | 0.351 | 0.042", "1.00 | 3.16 | 0.613 | 0.000", "1.47 | 4.63 | 1.360 | 0.182", "1.82 | 5.76 | 2.263 | 0.650", "2.15 | 6.79 | 3.469 | 1.452", "2.46 | 7.76 | 5.059 | 2.659"]}, "host_crystal": {"primitive_cell_Å": ["0.0000 5.0511 0.0000", "-0.0077 0.0000 5.0781", "5.2654 0.0000 -0.0080"], "supercell_matrix": [[-2, 1, -1], [1, -2, -1], [-1, -2, 1]], "nearest_image_Å": 12.5, "means_over_directions_in_r²SCAN": {"optical_permittivity": 4.88, "static_permittivity": 23.6, "mean_longitudinal_optical_phonon_meV": 83}, "masses_of_one_band_and_valley_in_HSE06": {"electron": {"density_of_states": 1.8, "harmonic_mean": 1.8}, "hole": {"density_of_states": 2.5, "harmonic_mean": 1.7}}}, "notes_on_the_results": {"notes_with_values_in_HSE06_unless_they_name_another_method": ["F_O–H_i(-1) is never the lowest charge (a negative U), by at least 0.12 eV: 0 and -2 are equal at 5.07 eV from the valence band's edge."]}, "run_times": ["HSE06 relaxation and search for lower electronic states in our DFT code, 3 runs (145 atoms): 28 to 69 s each on one H100.", "HSE06 in our DFT code: both charges' relaxations, the points of both curves, and the searches for lower electronic states (145 atoms): 258 s on one H100.", "HSE06 relaxation of the perfect supercell, and band edges in the primitive cell, in our DFT code (144 atoms): 24 s on one H200.", "HSE06 electron–phonon couplings with the band edges in our DFT code (145 atoms): 113 s on one H100.", "DD-r²SCAN in our DFT code: both charges' relaxations, the points of both curves, and the searches for lower electronic states (145 atoms): 308 s on one H100.", "DD-r²SCAN relaxation of the perfect supercell, and band edges in the primitive cell, in our DFT code (144 atoms): 31 s on one H200.", "HISS in our DFT code: both charges' relaxations, the points of both curves, and the searches for lower electronic states (145 atoms): 352 s on one H100.", "HISS relaxation of the perfect supercell, and band edges in the primitive cell, in our DFT code (144 atoms): 34 s on one H200.", "r²SCAN in our DFT code: both charges' relaxations, the points of both curves, and the searches for lower electronic states (145 atoms): 1,429 s on 32 vCPUs (AMD EPYC 9755).", "r²SCAN relaxation of the perfect supercell, and band edges in the primitive cell, in our DFT code (144 atoms): 30 s on 32 vCPUs (AMD EPYC)."]}